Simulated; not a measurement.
{"material": "P4₁2₁2 TeO₂(101) on Fm-3m Ag(111)", "what": "A dielectric film's permittivity, and the inverse capacitance of its ideal interface, calculated in r²SCAN+rVV10", "check_against_measurements": "The interface capacitance from this method failed its check against measurements, so it is only an ideal, abrupt interface's and shouldn't be taken for a real device's. On six measured capacitors it did worse than guessing, being about 60 m²/F too low for two of amorphous Al₂O₃, for which sapphire stood in, and from 7 too low to 9 too high for the others. The permittivities were far better than guessing, but also missed the bars that were set beforehand: the static one through a few crystals with soft modes, and the electronic one narrowly.", "cell": {"method": "Both lattices are from r²SCAN+rVV10 in VASP, and the electrode is strained to fit the film. This is the pair's smallest fit, whose faces needn't be those that would grow. The learned potential PET-MAD, with D3's dispersion, relaxed 32 placings and chose the endings and how the two lie. r²SCAN+rVV10 in our DFT code then relaxed the stack to 0.01 eV/Å, within any symmetry that it nearly had, and with the electrode's last 3 Å held where that potential left it. The DFT runs have no spin. It wasn't searched for unstable modes, and nothing tests whether the two would react.", "film": {"bulk_lattice_lengths_A": [4.776, 4.776, 7.6], "atoms": 72, "thickness_between_outer_atoms_A": 23.1, "plane_at_the_interface_before_relaxing": "2 O and 1 Te"}, "electrode": {"bulk_lattice_lengths_A": [4.083, 4.083, 4.083], "atoms": 30, "thickness_between_outer_atoms_A": 9.6, "plane_at_the_interface_before_relaxing": "6 Ag", "strain_in_the_plane": "+3.6% and −4.5%"}, "shortest_distance_across": "2.41 Å, from the electrode's Ag to the film's O"}, "definitions": "The permittivity is along the film's normal. For a film of thickness t, 1/C per area is t/(ε ε₀) plus this one interface's inverse capacitance, and a capacitor's other interface adds its own. t counts from where the film would begin if all its atoms had the density of its middle, and each Å by which that plane is moved into the film adds 11.29/ε m²/F. A negative value only means that the film acts thinner than t. The added oxide thickness is the same quantity in Å of SiO₂. The electrode's imperfect screening is included. A small part of that, the Fermi level's rise within its bands, was worked out from its levels outside the program. Here t counts from 1.55 Å above the electrode's highest atom. Our DFT code's own output counts t from the input's dielectric_boundary, midway between the two sides, and lacks that small part, so it prints another value.", "with_relaxed_ions": {"method": "r²SCAN+rVV10, on 6×3 k-points with 0.15 eV of Gaussian smearing. A charged sheet over the film draws in 3×10¹² electrons per cm², and the values come from a straight line through the potential's change in the film. The ions relax in its field, at 0 K, with the film free along its normal and in shear but clamped in its plane. Constant forces cancel those that the first relaxation left.", "program": "Our DFT code (PAW, 500 eV)", "known_error": "The permittivity was a median of 4% from measurements at room temperature, on 39 crystals, but four of the five measured above 30 came out 18 to 110% too high. The inverse capacitance failed its check, and in trials on about 40 stacks a thicker film, a tighter relaxation or an electrode's finer k-mesh moved it by up to 0.8 m²/F, but for one that then fell into another structure.", "warnings": ["Some of these results are doubtful; see the notes after them."], "why_null": "The film is too thin or uneven for one permittivity, which varies by 4% in its middle.", "errors_from_the_lines_bend_and_any_leak_alone": {"permittivity": 0.9, "inverse_capacitance_m2_per_F": 0.3}, "static_permittivity": null, "inverse_interface_capacitance_m2_per_F": -1.0, "added_oxide_thickness_A": -0.3, "notes_on_the_results": {"warnings": ["The gate stack's results may be inaccurate because the permittivity varies by 4.1% near the middle of the film. Use a thicker film of one material."]}}, "with_frozen_ions": {"method": "r²SCAN+rVV10, on 6×3 k-points with 0.15 eV of Gaussian smearing. A charged sheet over the film draws in 3×10¹² electrons per cm², and the values come from a straight line through the potential's change in the film. The ions are frozen.", "program": "Our DFT code (PAW, 500 eV)", "known_error": "The permittivity was 5% too high on average, against 36 measured crystals. This inverse capacitance wasn't compared with measurements. A k-mesh twice as fine moved it by up to 0.3 m²/F on ten electrodes. VASP repeated it within 0.5 on five of the six stacks that had a value in both codes.", "errors_from_the_lines_bend_and_any_leak_alone": {"permittivity": 0.04, "inverse_capacitance_m2_per_F": 0.2}, "electronic_permittivity": 5.26, "inverse_interface_capacitance_m2_per_F": -1.8, "added_oxide_thickness_A": -0.6}, "bulk_crystal": {"method": "The dielectric response of the film's bulk crystal in r²SCAN+rVV10, along the film's normal, at 0 K and in a fixed cell", "program": "our DFT code", "known_error": "Against measurements, the electronic value was 5% too high on average (41 crystals). The static one was a median of 5% off (43), but up to 60% too high where a mode is soft, and over three times too high in rutile.", "pressure_at_this_lattice_GPa": 0.4, "static_permittivity": 21.9, "electronic_permittivity": 5.22}, "structure": {"about": "As relaxed above. The first 72 atoms are the film's.", "cell_in_the_plane_A": [[4.776, 0.0], [0.0, 8.976]], "symbols": "Te O O O Te O O Te O O O Te Te O O O Te O O Te O O O Te Te O O O Te O O Te O O O Te Te O O O Te O O Te O O O Te Te O O O Te O O Te O O O Te Te O O O Te O O Te O O O Te Ag Ag Ag Ag Ag Ag Ag Ag Ag Ag Ag Ag Ag Ag Ag Ag Ag Ag Ag Ag Ag Ag Ag Ag Ag Ag Ag Ag Ag Ag", "positions_A": "4.84 5.01 40.75; 0.82 2.96 40.63; 4.00 6.76 40.86; 4.18 0.50 40.37; 2.81 8.22 40.06; 3.47 4.28 39.69; 1.15 5.68 39.28; 0.29 1.93 39.16; 1.71 0.70 38.93; 1.72 3.13 37.99; 3.22 7.57 38.33; 2.38 4.86 38.01; 4.77 7.89 36.86; 0.79 5.30 36.67; 4.24 0.71 36.69; 3.75 3.33 36.17; 2.62 1.83 35.89; 3.57 6.99 35.72; 1.19 8.32 35.19; 0.23 4.59 35.00; 1.36 3.10 34.75; 1.85 5.65 34.15; 3.18 1.24 34.17; 2.38 7.46 34.01; 4.77 1.48 32.81; 0.81 7.73 32.64; 4.25 3.29 32.62; 3.75 5.86 32.07; 2.63 4.37 31.77; 3.63 0.57 31.61; 1.24 1.93 31.14; 0.24 7.12 30.94; 1.37 5.63 30.64; 1.86 8.21 30.11; 3.19 3.75 30.08; 2.40 1.04 29.95; 4.79 4.02 28.71; 0.80 1.31 28.57; 4.24 5.83 28.55; 3.75 8.40 28.01; 2.63 6.91 27.71; 3.63 3.13 27.51; 1.24 4.49 27.04; 0.24 0.69 26.88; 1.37 8.18 26.58; 1.85 1.78 26.03; 3.20 6.30 26.02; 2.39 3.58 25.84; 4.77 6.57 24.63; 0.79 3.83 24.48; 4.24 8.38 24.48; 3.73 1.97 23.89; 2.60 0.47 23.65; 3.57 5.69 23.48; 1.17 7.00 22.91; 0.23 3.23 22.77; 1.34 1.72 22.49; 1.86 4.31 21.95; 3.14 8.76 21.97; 2.39 6.11 21.78; 4.77 0.16 20.65; 0.88 6.38 20.29; 4.11 1.92 20.56; 3.96 4.42 19.70; 2.66 3.06 19.45; 3.63 8.27 19.38; 1.22 0.73 19.05; 0.34 5.78 18.58; 1.60 4.42 18.17; 1.70 7.15 17.76; 3.26 2.16 17.91; 2.48 8.95 17.84; 4.15 4.03 6.00; 1.05 4.03 8.37; 0.38 5.50 10.73; 4.49 4.00 13.14; 1.41 4.02 15.55; 4.15 7.02 6.00; 1.05 7.02 8.37; 0.37 8.52 10.72; 4.47 6.99 13.05; 1.42 6.98 15.38; 1.76 5.52 6.00; 3.44 5.52 8.37; 2.77 7.00 10.72; 2.09 5.50 13.10; 3.81 5.51 15.43; 4.15 1.04 6.00; 1.05 1.04 8.37; 0.39 2.54 10.74; 4.47 1.06 13.07; 1.38 1.05 15.38; 1.76 8.52 6.00; 3.44 8.52 8.37; 2.76 1.04 10.72; 2.08 8.51 13.05; 3.84 8.49 15.32; 1.76 2.53 6.00; 3.44 2.53 8.37; 2.78 4.02 10.74; 2.11 2.55 13.12; 3.79 2.55 15.55"}, "run_times": ["structure search with the learned potential PET-MAD and D3 (102 atoms): 248 s on 16 vCPUs (AMD EPYC).", "r²SCAN+rVV10 relaxation of the stack in our DFT code (102 atoms): 736 s on 16 vCPUs (AMD EPYC).", "r²SCAN+rVV10 gating of the stack with frozen ions in our DFT code (102 atoms): 653 s on 16 vCPUs (AMD EPYC).", "r²SCAN+rVV10 gating of the stack with relaxed ions in our DFT code (102 atoms): 2,610 s on 32 vCPUs (AMD EPYC).", "r²SCAN+rVV10 dielectric response of the bulk crystal in our DFT code (12 atoms): 99 s on 16 vCPUs (AMD EPYC)."]}